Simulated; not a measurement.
{"formula": "Eu(NH3)2Br2", "space_group": "C2/m", "property": "electric field gradients and quadrupole couplings", "method": {"name": "r²SCAN+rVV10", "program": "dft", "known_error": "In our tests on 74 crystals, none a known magnet or with a U, 83 quadrupole couplings lay typically 10% from the measured ones, but small ones can be far off, and in four salts with nearly degenerate d orbitals Fe's Mössbauer splittings were mostly 1.6 to 3 times too large."}, "notes": ["The gradients are for atoms at rest. Vzz is the tensor's principal value of largest size. A coupling is the size of eQVzz/h, for the isotope's tabulated quadrupole moment Q (Stone, IAEA, INDC(NDS)-0833, 2021). A site's number counts its element's sites in the structure's order.", "Spin–orbit coupling is left out, which can move the gradients at and beside Eu. In our tests it moved some heavy elements' by next to nothing, and Bi's in Bi₂Se₃ by over half.", "We haven't compared a gradient at Eu with measurement, so the known error doesn't cover it.", "The gradients are those of the magnetic state, whose order, uneven filling of the orbitals or slight distortion can give a site a gradient or an asymmetry that the structure's symmetry forbids. Where it makes a site's atoms differ, the largest is given. An NQR line leaves out the hyperfine field of that order, which would split it.", "Our tests had no ²H, and no ¹⁴N in a molecule. Where water or a CH₃, NH₃ or NH₄ group turns, a measured coupling is an average, and can be far smaller.", "The remaining notes are on the crystal's structure and ground state.", "r²SCAN can make the volume of a compound of divalent Eu 5% too small.", "r²SCAN puts europium's filled 4f states too high, so the real gap may be much wider than r²SCAN's.", "r²SCAN+rVV10 can choose the wrong magnetic order, or give one to a crystal that really has none."], "caution": "The crystal's structure or ground state is in some doubt; see the notes after the results.", "values": {"sites": {"Eu": {"Vzz_1e21_V_per_m2": -16.7, "asymmetry": 0.27, "isotope": "151Eu", "quadrupole_coupling_size_MHz": 364, "highest_NQR_line_MHz": 108}, "N": {"Vzz_1e21_V_per_m2": -7.11, "asymmetry": 0.03, "isotope": "14N", "quadrupole_coupling_size_MHz": 3.51, "highest_NQR_line_MHz": 2.66}, "H1": {"Vzz_1e21_V_per_m2": 3.46, "asymmetry": 0.1, "isotope": "2H", "quadrupole_coupling_size_MHz": 0.239, "highest_NQR_line_MHz": 0.186}, "H2": {"Vzz_1e21_V_per_m2": 3.53, "asymmetry": 0.1, "isotope": "2H", "quadrupole_coupling_size_MHz": 0.244, "highest_NQR_line_MHz": 0.189}, "Br": {"Vzz_1e21_V_per_m2": -4.58, "asymmetry": 0.39, "Vzz_axis": "at 61° to the line to its nearest atom, an H", "isotope": "79Br", "quadrupole_coupling_size_MHz": 34.2, "highest_NQR_line_MHz": 17.5}}}, "structure": {"cell": {"a": 13.477, "b": 4.442, "c": 6.116, "beta": 97.37}, "sites": [["Eu", "2a", 0, 0, 0], ["N", "4i", 0.1376, 0, 0.3461], ["H", "4i", 0.2066, 0, 0.2943], ["H", "8j", 0.1351, 0.1817, 0.447], ["Br", "4i", 0.3872, 0, 0.1916]], "relaxed_in": "r²SCAN+rVV10", "starting_structure": "a guess, made by putting other elements into another crystal's structure, and relaxing or resizing it with learned potentials"}, "ground_state": {"method": "r²SCAN+rVV10", "program": "dft", "energy_above_hull_meV_per_atom": 0, "magnetic_order": "ferromagnetic", "kind_of_order_is_decided_in_this_method": false}, "notes_on_the_results": {"notes": ["By Löwdin's projections, Br's p orbital along the axis of Vzz holds 1.88 electrons, and the two across it 1.82 each on average. These counts move charge from anions to cations, so they compare only between sites with like neighbours, and to about 0.03 electron. In our tests an imbalance of under 0.2 electron followed the gradient poorly.", "The remaining notes are on the crystal's structure and ground state.", "The magnetic order is undecided, since the lowest states are too close to rank with confidence.", "The gap depends on the order: in r²SCAN+rVV10 and on the same k-points, another state, with opposed spins and no net moment, has a gap that is 0.07 eV wider."]}, "run_times": {"this_property": ["r²SCAN+rVV10 single point with electric field gradients (11 atoms, 240 k-points, spin-polarised): 14 s on 16 vCPUs (AMD EPYC).", "r²SCAN+rVV10 single point (11 atoms, 240 k-points, spin-polarised): 16 s on 16 vCPUs (AMD EPYC).", "Together these used 8.0 vCPU-minutes."]}}